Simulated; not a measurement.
{"formula": "NaLi2LaAs2", "space_group": "P-3m1", "property": "relaxed structure and formation energy", "method": {"name": "r²SCAN", "program": "dft", "known_error": "On compounds other than oxides and halides in our tests, it missed measured formation enthalpies by 0.06 eV per atom and volumes by 1.6% on average. Its competing phases and elements may have used any of our builds. Put on one zero, their energies agreed within 0.13 meV per atom in nine of ten, but about one magnetic run in fifty ended in another state."}, "notes": ["A learned potential took the relaxation's first steps, and DFT finished it. No distortion of lower symmetry was looked for, except any that an order of spins or orbitals brings, so the crystal may be unstable against one.", "The hull is built from a list of measured and predicted phases of these elements, in the same method. Most of those were relaxed by a learned potential and then loosely by DFT, which in a few left the potential's cell as it was.", "Our list of phases has no other structure of this formula, so none was compared."], "values": {"formation_energy_eV_per_atom": -1.128, "energy_above_hull_meV_per_atom": 0, "cohesive_energy_eV_per_atom": 3.44, "band_gap_eV": 0.96, "gap_is_direct": false, "least_direct_gap_eV": 1.44, "density_g_per_cm3": 4.37, "volume_Å3_per_atom": 20.6, "magnetic_order": "none", "dimensions_of_bonding": 3, "is_polar": false, "nearest_neighbours_Å": {"Li–As": 2.65, "Na–Li": 2.8, "La–As": 3.14}, "neighbours": {"Na": "6 Li at 2.80 Å, 6 As at 3.13 Å and 2 La at 3.63 Å", "Li": "4 As (3 at 2.65 and 1 at 2.93 Å), 3 Na at 2.80 Å, 3 Li at 3.41 Å and 3 La at 3.58 Å [LiAs₄ tetrahedron, uneven bonds, angles 105 to 114°]", "La": "6 As at 3.14 Å, 6 Li at 3.58 Å and 2 Na at 3.63 Å [LaAs₆ octahedron]", "As": "4 Li (3 at 2.65 and 1 at 2.93 Å), 3 Na at 3.13 Å and 3 La at 3.14 Å"}, "lowest_mixture_of_other_formulas": [{"formula": "Li3LaAs2", "space_group": "P-3m1", "share_of_atoms": 0.667, "formation_energy_eV_per_atom": -1.18, "structure_is_from": "the Materials Project"}, {"formula": "Na3As", "space_group": "P6_3/mmc", "share_of_atoms": 0.222, "formation_energy_eV_per_atom": -0.551, "structure_is_from": "the Materials Project"}, {"formula": "LaAs", "space_group": "Fm-3m", "share_of_atoms": 0.111, "formation_energy_eV_per_atom": -1.838, "structure_is_from": "the Materials Project"}], "energy_above_that_mixture_meV_per_atom": -14}, "structure": {"cell": {"a": 4.435, "c": 7.255}, "sites": [["Na", "1a", 0, 0, 0], ["Li", "2d", "1/3", "2/3", 0.1554], ["La", "1b", 0, 0, 0.5], ["As", "2d", "1/3", "2/3", 0.7511]], "relaxed_in": "r²SCAN", "before_relaxation": {"source": "a calculated one, made by putting other elements into a structure from the Materials Project or the Crystallography Open Database and relaxing it with the learned potential PET-OMat", "space_group": "P-3m1", "cell": {"a": 4.451, "c": 7.262}, "sites": [["Na", "1a", 0, 0, 0], ["Li", "2d", "1/3", "2/3", 0.1597], ["La", "1b", 0, 0, 0.5], ["As", "2d", "1/3", "2/3", 0.7486]]}}, "notes_on_the_results": {"notes": ["Through its 6 As, Na shares faces with 6 Li and 2 La, edges with 6 Na, and corners with 6 Li and 12 La. Through its 4 As, Li shares faces with 3 Na, edges with 3 Li and 3 La, and corners with 3 Na, 6 Li (Li–As–Li 114°) and 6 La. Through its 6 As, La shares faces with 2 Na, edges with 6 Li and 6 La, and corners with 12 Na and 12 Li.", "The formation energy is relative to bcc Na, bcc Li, double hcp La and black As (not its usual form).", "The relaxed crystal is itself among the listed phases, one from Alexandria.", "No moments survive from a start with parallel spins.", "The band gap is indirect, from Γ to L. The least direct gap lies at L.", "At its size, the gap in r²SCAN is typically 20 to 40% too narrow, by our tests, and can be under half the real one."]}, "run_times": {"relaxation_and_ground_state": ["r²SCAN single point, 2 runs (6 atoms): 4 s (100 k-points, spin-polarised) and 4 s (375 k-points) on 4 vCPUs (AMD EPYC).", "r²SCAN relaxation (6 atoms, 100 k-points, 5 steps): 5 s on 4 vCPUs (AMD EPYC).", "r²SCAN single point with band energies, 3 runs (6 atoms, 100 k-points): from 4 s (bands at 33 k-points) to 7 s (bands at 69 k-points) on 4 vCPUs (AMD EPYC), summing to 16 s.", "Together these used 1.9 vCPU-minutes."]}}